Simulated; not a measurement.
{"material": "amorphous Hf₀.₈Al₀.₂O₁.₉ on monolayer WSe₂", "family": "amorphous insulators on monolayer channels", "design": {"channel": "WSe2", "host": "Hf", "guest": "Al", "share": 0.2, "nitrogen": 0}, "what": "one cell of amorphous Hf₀.₈Al₀.₂O₁.₉", "formula": "Al8Hf32O76", "method": "Quenched from the melt with the learned potential PET-MAD, which also gave the vibrations, and relaxed with its cell in r²SCAN (our DFT code). The gap with vibrations is from one snapshot, so its difference from the gap at rest is noisy. A gap is at Γ. It passes over one filled level for every 20 anions, and up to as many empty ones that are spread over fewer than ten atoms. The optical permittivity is from r²SCAN in VASP.", "check_against_measurements": {"summary": "This method failed its check, against 20 barriers for holes by photoemission on MoS₂ and WS₂ of one or more layers. A change of insulator was 1.31 eV off (root mean square), where 0.5 was allowed and predicting no change gives 1.28. The values were 1.0 eV off, and the worst, one each of TiO₂ and ZnO, 2.5 eV. Three changes of channel on silica were 0.95 eV off, against 0.57. Six conduction edges by internal photoemission were from 0.4 eV too low to 1.4 eV too high. These figures are from before hydrogen was tethered to the anions in the melt. The channel's gap, which the barrier for electrons subtracts, is unchecked, as are the density, the permittivity and the bonds.", "properties": {}}, "caveats": ["By our own rule, a cell is partly crystallised if its cations' strongest Bragg peak is over half a perfect crystal's. Glassy ones have 0.15 to 0.4 of it, and some lie between.", "The hybrid's gaps of these glasses can miss those of real films by about 2 eV either way. Silica's is 9.9 eV against a measured 8.9 (Afanas'ev and Stesmans, 2000)."], "quench_ps": 13.8, "partly_crystallised": false, "density_g_cm3": 7.997, "optical_permittivity_zz": 3.853, "gap_ev": {"r2scan": 4.643, "hse06": 5.745, "dielectric_dependent_pbe0": 6.592, "dielectric_dependent_pbe0_with_vibrations": 6.288}, "cations": {"Al": {"anions_around": 4.375, "median_bond_angstrom": 1.781}, "Hf": {"anions_around": 6.188, "median_bond_angstrom": 2.1}}, "largest_force_left_ev_angstrom": 0.053, "structure_from_learned_potential": {"lattice_angstrom": [[11.426, 0.0, 0.0], [0.0, 11.426, 0.0], [0.0, 0.0, 11.426]], "sites_fractional": [["O", 0.5649, 0.1254, 0.2133], ["O", 0.3854, 0.8643, 0.7424], ["O", 0.1839, 0.7209, 0.5774], ["O", 0.3489, 0.6294, 0.714], ["O", 0.9679, 0.3404, 0.5919], ["O", 0.2033, 0.8465, 0.3462], ["O", 0.2623, 0.7257, 0.9251], ["Hf", 0.9846, 0.5945, 0.8392], ["O", 0.5761, 0.5792, 0.2931], ["O", 0.9397, 0.4207, 0.3627], ["O", 0.0211, 0.0989, 0.7031], ["O", 0.8145, 0.9683, 0.4025], ["O", 0.157, 0.3055, 0.4556], ["O", 0.2785, 0.908, 0.1328], ["Hf", 0.8533, 0.291, 0.2906], ["O", 0.2074, 0.4895, 0.5962], ["Hf", 0.5038, 0.7186, 0.693], ["Hf", 0.2999, 0.385, 0.3729], ["O", 0.8038, 0.5909, 0.8132], ["O", 0.89, 0.9825, 0.8562], ["O", 0.8269, 0.8578, 0.0214], ["Hf", 0.6564, 0.8847, 0.9839], ["Hf", 0.9697, 0.0196, 0.332], ["Hf", 0.4569, 0.0063, 0.8192], ["Hf", 0.6222, 0.7483, 0.2544], ["O", 0.9207, 0.1741, 0.4298], ["Hf", 0.7377, 0.8455, 0.5116], ["O", 0.7804, 0.6704, 0.1835], ["O", 0.5926, 0.8508, 0.3967], ["Al", 0.197, 0.0349, 0.1114], ["Hf", 0.7627, 0.1161, 0.5148], ["Hf", 0.5293, 0.1873, 0.3774], ["O", 0.5622, 0.3176, 0.5237], ["O", 0.5901, 0.8587, 0.6204], ["O", 0.4301, 0.3842, 0.7222], ["O", 0.4397, 0.8015, 0.2335], ["Al", 0.1242, 0.5498, 0.2165], ["O", 0.6003, 0.6047, 0.5972], ["O", 0.181, 0.2568, 0.7212], ["O", 0.4343, 0.5653, 0.0545], ["Hf", 0.9712, 0.9295, 0.7087], ["O", 0.3894, 0.5156, 0.4652], ["Al", 0.1729, 0.8564, 0.4956], ["O", 0.229, 0.6543, 0.1675], ["O", 0.0007, 0.6851, 0.9831], ["Al", 0.9943, 0.706, 0.5875], ["O", 0.7471, 0.4943, 0.4677], ["O", 0.3119, 0.4097, 0.9291], ["O", 0.6419, 0.923, 0.1721], ["Hf", 0.4644, 0.9082, 0.4981], ["Hf", 0.0515, 0.466, 0.5016], ["Hf", 0.9246, 0.7469, 0.1212], ["Al", 0.2834, 0.7859, 0.2271], ["O", 0.5909, 0.0657, 0.4951], ["O", 0.1522, 0.5346, 0.8387], ["O", 0.4941, 0.1341, 0.7143], ["O", 0.1211, 0.4731, 0.0796], ["Hf", 0.3359, 0.2846, 0.058], ["O", 0.4907, 0.961, 0.9937], ["O", 0.1287, 0.0773, 0.2447], ["Hf", 0.5663, 0.4838, 0.4508], ["Hf", 0.2528, 0.0683, 0.3764], ["O", 0.569, 0.7198, 0.8553], ["O", 0.2927, 0.3672, 0.2008], ["O", 0.3305, 0.1181, 0.1302], ["O", 0.3498, 0.2127, 0.4075], ["Hf", 0.8453, 0.5763, 0.33], ["Al", 0.3055, 0.6164, 0.5594], ["O", 0.8311, 0.7352, 0.6156], ["O", 0.7602, 0.7212, 0.3887], ["O", 0.169, 0.5062, 0.356], ["O", 0.8513, 0.1012, 0.2056], ["O", 0.6464, 0.5096, 0.9988], ["Hf", 0.0652, 0.2069, 0.5692], ["O", 0.6741, 0.2682, 0.8725], ["Al", 0.5504, 0.6326, 0.9804], ["O", 0.0312, 0.7517, 0.7469], ["Hf", 0.7484, 0.4309, 0.8831], ["O", 0.2895, 0.9622, 0.5232], ["O", 0.6427, 0.9841, 0.8303], ["Hf", 0.918, 0.0196, 0.0345], ["O", 0.9721, 0.6247, 0.4532], ["O", 0.9753, 0.2869, 0.1695], ["O", 0.4063, 0.744, 0.5262], ["O", 0.922, 0.433, 0.9168], ["O", 0.9737, 0.9075, 0.1865], ["Hf", 0.2257, 0.7744, 0.769], ["O", 0.6971, 0.4254, 0.7149], ["O", 0.1515, 0.9381, 0.7728], ["Hf", 0.0231, 0.3266, 0.0172], ["O", 0.6011, 0.7405, 0.0722], ["Hf", 0.4505, 0.9738, 0.1661], ["O", 0.5025, 0.3678, 0.3168], ["O", 0.7405, 0.188, 0.6721], ["O", 0.7312, 0.0624, 0.0193], ["O", 0.3182, 0.0931, 0.8766], ["O", 0.1659, 0.2364, 0.9784], ["Hf", 0.1532, 0.1116, 0.8404], ["Hf", 0.5703, 0.2877, 0.6982], ["Hf", 0.7632, 0.1171, 0.8356], ["Hf", 0.7777, 0.562, 0.6329], ["O", 0.0935, 0.023, 0.9978], ["Al", 0.7007, 0.0678, 0.1736], ["O", 0.5032, 0.3153, 0.074], ["O", 0.9897, 0.6192, 0.2267], ["O", 0.021, 0.8582, 0.54], ["O", 0.7091, 0.2153, 0.3703], ["O", 0.4208, 0.0124, 0.3455], ["O", 0.82, 0.9764, 0.6214], ["Hf", 0.2643, 0.4129, 0.7512], ["Hf", 0.2609, 0.5699, 0.0016], ["O", 0.7417, 0.4111, 0.2179], ["O", 0.9169, 0.1862, 0.9452], ["Hf", 0.5737, 0.4434, 0.161], ["O", 0.9687, 0.5567, 0.6534], ["O", 0.0975, 0.0528, 0.4621]]}, "structure_after_r2scan": {"lattice_angstrom": [[11.313, -0.251, -0.249], [-0.251, 11.444, -0.124], [-0.249, -0.124, 11.469]], "sites_fractional": [["O", 0.5659, 0.1246, 0.2106], ["O", 0.3898, 0.8621, 0.7489], ["O", 0.1866, 0.7178, 0.5845], ["O", 0.3582, 0.6265, 0.7163], ["O", 0.9758, 0.3361, 0.595], ["O", 0.2052, 0.8431, 0.3529], ["O", 0.2843, 0.724, 0.9358], ["Hf", 0.9886, 0.5932, 0.8425], ["O", 0.5737, 0.5805, 0.295], ["O", 0.9324, 0.4233, 0.3659], ["O", 0.0332, 0.0938, 0.7034], ["O", 0.8159, 0.9699, 0.404], ["O", 0.1582, 0.3089, 0.4565], ["O", 0.2676, 0.9024, 0.1395], ["Hf", 0.8484, 0.2926, 0.2869], ["O", 0.2079, 0.4921, 0.5989], ["Hf", 0.5106, 0.7264, 0.6926], ["Hf", 0.2936, 0.3807, 0.3597], ["O", 0.8059, 0.5931, 0.8149], ["O", 0.8855, 0.98, 0.852], ["O", 0.8177, 0.8496, 0.0119], ["Hf", 0.6441, 0.8777, 0.9803], ["Hf", 0.9656, 0.0274, 0.3304], ["Hf", 0.4495, 0.0146, 0.8223], ["Hf", 0.6198, 0.7498, 0.2549], ["O", 0.9242, 0.1783, 0.4255], ["Hf", 0.7439, 0.8459, 0.5133], ["O", 0.7728, 0.6705, 0.1824], ["O", 0.5942, 0.8493, 0.3994], ["Al", 0.1907, 0.0278, 0.1155], ["Hf", 0.7691, 0.1202, 0.5124], ["Hf", 0.5275, 0.189, 0.3732], ["O", 0.5543, 0.3189, 0.5195], ["O", 0.5987, 0.8633, 0.6202], ["O", 0.4387, 0.3836, 0.7284], ["O", 0.4372, 0.8022, 0.2344], ["Al", 0.1161, 0.5502, 0.2135], ["O", 0.6019, 0.6103, 0.5997], ["O", 0.1925, 0.2594, 0.721], ["O", 0.4401, 0.5565, 0.0598], ["Hf", 0.9746, 0.9252, 0.712], ["O", 0.3855, 0.5139, 0.4634], ["Al", 0.1806, 0.851, 0.5031], ["O", 0.2307, 0.6496, 0.1725], ["O", 0.001, 0.6873, 0.9866], ["Al", 0.0024, 0.7049, 0.5919], ["O", 0.7442, 0.5004, 0.4686], ["O", 0.3071, 0.4095, 0.9288], ["O", 0.6392, 0.9221, 0.1722], ["Hf", 0.4719, 0.9138, 0.4977], ["Hf", 0.0507, 0.4647, 0.5025], ["Hf", 0.9165, 0.7461, 0.1185], ["Al", 0.2807, 0.7844, 0.2338], ["O", 0.5939, 0.0699, 0.4921], ["O", 0.1606, 0.548, 0.8376], ["O", 0.4837, 0.1271, 0.7018], ["O", 0.1139, 0.4767, 0.0741], ["Hf", 0.3363, 0.2712, 0.0445], ["O", 0.4818, 0.9578, 0.9935], ["O", 0.1267, 0.0737, 0.2454], ["Hf", 0.5621, 0.4852, 0.4485], ["Hf", 0.2531, 0.0593, 0.3774], ["O", 0.5757, 0.7223, 0.8598], ["O", 0.2892, 0.3568, 0.1873], ["O", 0.3275, 0.1119, 0.1293], ["O", 0.3457, 0.2115, 0.3993], ["Hf", 0.8416, 0.5782, 0.3293], ["Al", 0.3075, 0.6154, 0.5606], ["O", 0.8405, 0.7409, 0.6205], ["O", 0.7656, 0.725, 0.3874], ["O", 0.1638, 0.4995, 0.349], ["O", 0.8474, 0.1055, 0.2067], ["O", 0.6458, 0.5088, 0.9933], ["Hf", 0.0764, 0.2087, 0.5716], ["O", 0.6701, 0.2651, 0.8652], ["Al", 0.5506, 0.6275, 0.9785], ["O", 0.039, 0.751, 0.7548], ["Hf", 0.7444, 0.4322, 0.8782], ["O", 0.2969, 0.9635, 0.5274], ["O", 0.6286, 0.9849, 0.8288], ["Hf", 0.9122, 0.0139, 0.0293], ["O", 0.9775, 0.6261, 0.4553], ["O", 0.9723, 0.2947, 0.1699], ["O", 0.4064, 0.7462, 0.5305], ["O", 0.9203, 0.4294, 0.9106], ["O", 0.9642, 0.9095, 0.1829], ["Hf", 0.2322, 0.7667, 0.7809], ["O", 0.697, 0.4234, 0.7086], ["O", 0.1676, 0.9383, 0.7872], ["Hf", 0.0162, 0.3245, 0.0165], ["O", 0.5903, 0.7393, 0.075], ["Hf", 0.4467, 0.9713, 0.1643], ["O", 0.5009, 0.3673, 0.3113], ["O", 0.7395, 0.1858, 0.6704], ["O", 0.7273, 0.0551, 0.0163], ["O", 0.3323, 0.1257, 0.8905], ["O", 0.1553, 0.2385, 0.974], ["Hf", 0.161, 0.1143, 0.8413], ["Hf", 0.5675, 0.2818, 0.69], ["Hf", 0.7591, 0.1157, 0.8323], ["Hf", 0.7774, 0.5659, 0.6354], ["O", 0.0894, 0.0248, 0.9964], ["Al", 0.6972, 0.0667, 0.167], ["O", 0.505, 0.3103, 0.0687], ["O", 0.9844, 0.6208, 0.2248], ["O", 0.0316, 0.8585, 0.5507], ["O", 0.7089, 0.2245, 0.3769], ["O", 0.4224, 0.0127, 0.345], ["O", 0.8279, 0.9811, 0.6201], ["Hf", 0.2748, 0.4209, 0.752], ["Hf", 0.2633, 0.5675, 0.0079], ["O", 0.7404, 0.4162, 0.2173], ["O", 0.9053, 0.1833, 0.946], ["Hf", 0.5692, 0.4455, 0.1576], ["O", 0.9673, 0.5564, 0.6545], ["O", 0.0991, 0.056, 0.4621]]}, "run_times": ["r²SCAN and HSE06 on the channel in our DFT code, 2 runs (3 to 12 atoms): 24 to 45 s each on 16 vCPUs (AMD EPYC, Intel Xeon).", "melt, quench and vibrations of the glass with PET-MAD, 6 runs (116 atoms): 1,861 to 2,797 s each on 4 vCPUs (AMD EPYC).", "r²SCAN relaxation of the glass in our DFT code, 6 runs (116 atoms): 190 to 754 s each on 16 vCPUs (AMD EPYC, Intel Xeon).", "levels of the glass in our DFT code, once with HSE06 and twice with dielectric-dependent PBE0, 6 runs (116 atoms): 586 to 992 s each on 16 vCPUs (AMD EPYC, Intel Xeon).", "melt and quench of the film with PET-MAD, 16 runs (128 atoms): 2,129 to 2,770 s each on 4 vCPUs (AMD EPYC).", "relaxation of the sheet on the film with PET-MAD and D3, 16 runs (164 atoms): 267 to 908 s each on 4 vCPUs (AMD EPYC, Intel Xeon).", "r²SCAN+rVV10 relaxation of the stack in our DFT code, 16 runs (164 atoms): 98 to 241 s each on 16 vCPUs (AMD EPYC, Intel Xeon)."]}